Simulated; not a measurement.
{"formula": "HfCo3Ga2", "space_group": "Cmmm", "property": "magnetic ground state among collinear orders", "method": {"name": "r²SCAN", "program": "dft", "known_error": "On metals of V to Ni other than oxides and halides in our tests, it told rightly whether a magnet has a net moment or is an antiferromagnet in 82 of 96, made strong magnets' net moments 14% too large on average, and gave moments to 13 of 22 that have no magnetic order. Its competing phases and elements may have used any of our builds. Put on one zero, their energies agreed within 0.13 meV per atom in nine of ten, but about one magnetic run in fifty ended in another state."}, "notes": ["The moments are spins alone, and a site's is that within a sphere whose radius is about 0.4 of its atom's shortest bond.", "A label such as Co1 counts that element's sites, in the structure's order.", "The values with spin–orbit coupling rest on a further run, with no atom moved and the spins started along c. All the others leave it out.", "r²SCAN puts the magnetic metals Cr, Fe and Co too low in energy beside many of their compounds, so one that has been made can seem unstable, most of all where that element is among its competing phases.", "Plain r²SCAN's moments in the antiferromagnetic metals that we tested were about right where the measured ones are large, but 1 to 2 μB too high where those are about 2 μB or less. Plain r²SCAN also gives moments, small or large, to many metals that have no magnetic order."], "caution": "Some of these results are doubtful; see the notes after them.", "structure": {"cell": {"a": 4.263, "b": 12.77, "c": 5.773}, "sites": [["Hf", "4i", 0, 0.1595, 0], ["Co", "4k", 0, 0, 0.2715], ["Co", "8n", 0, 0.335, 0.2623], ["Ga", "2b", 0.5, 0, 0], ["Ga", "2c", 0.5, 0, 0.5], ["Ga", "4j", 0, 0.1693, 0.5]], "relaxed_in": "r²SCAN", "starting_structure": "a calculated one from the Alexandria database"}, "values": {"magnetic_order": "antiferromagnetic", "kind_of_order_is_decided_in_this_method": true, "net_moment_μB_per_formula_unit": 0.0, "site_moments_μB": {"Co1": [1.02, -1.02], "Co2": [1.08, -1.08]}, "with_spin_orbit": {"sizes_of_spin_moments_μB": {"Co": 1.06}}, "without_it_on_the_same_k_points": {"sizes_of_spin_moments_μB": {"Co": 1.07}}, "list_of_orders": [{"order": "the ground state's order (spins opposed in all of the Co1–Co1 pairs at 2.64 Å, none of the Co1–Co2 pairs at 2.96 Å, none of the Co2–Co2 pairs at 3.02 Å and all at 3.07 Å)", "energy_meV_per_magnetic_atom": -13.5}, {"order": "parallel spins (0.6 to 0.9 μB on Co)", "energy_meV_per_magnetic_atom": 0}, {"order": "spins opposed in none of the Co1–Co1 pairs at 2.64 Å, half of the Co1–Co2 pairs at 2.96 Å, half of the Co2–Co2 pairs at 3.02 Å and none at 3.07 Å", "energy_meV_per_magnetic_atom": 6.6}]}, "ground_state": {"method": "r²SCAN", "program": "dft", "energy_above_hull_meV_per_atom": 63}, "notes_on_the_results": {"notes": ["By their coarse meshes of k-points, the list's energies can be several meV off.", "Spins are opposed in all of the Co1–Co1 pairs at 2.64 Å and in all of the Co2–Co2 pairs at 2.74 Å. The spins form alternating (001) layers, 2.7 to 3.1 Å apart.", "This is the lowest state found from 34 collinear starts. The list's distances and energies, per Co, are from rougher runs with fewer k-points, on the structure relaxed from parallel spins. With the two compared states relaxed and with the full k-points, this state lies 19.8 meV per Co below parallel spins. The list leaves out further states, from +7.9 up."]}}